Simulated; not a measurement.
{"formula": "La4Zn2O", "space_group": "I4/mmm", "property": "optical response and colour of a metal", "method": {"name": "r²SCAN", "program": "dft", "known_error": "In our tests on 21 metals, its reflectance near 633 nm missed the measured one by 4 percentage points in the median, but by 19 to 28 in copper, TiN and AuAl₂, and in an earlier test by 38 in VN."}, "notes": ["The spectrum is that of independent particles, without local fields or spin–orbit coupling. The free electrons' damping isn't calculated, but taken as 0.1 eV. The transitions between bands are smeared by 0.1 eV, and their lifetimes, which would smooth peaks and dips, are left out.", "A reflectance is a flat surface's at normal incidence, and the colour is that of its mirror reflection in daylight. They and ε are means over polarisations. The film is free-standing and has that mean ε, and the sunlight is AM1.5G. The sphere is far smaller than the wavelength, and a value for a range is a mean over photon energy. The dip is the lowest clear local minimum from 390 to 750 nm, and its place is only rough.", "r²SCAN misplaces the f levels of La, so the transitions from or to them are unreliable.", "The lowest plasmon is taken as the first energy at which ε₁ rises through zero with an ε₂ under 2, or under 5 if that zero is sharp. The strongest peak of energy loss can lie far higher. Over 8 eV ε₁ often grazes zero, so the plasmon can be many eV wide, and another zero could have counted. Its energy hasn't been tested against measurement."], "values": {"unscreened_plasma_energy_of_free_electrons_eV": 2.43, "polarisation_of_plasmon_and_onset": "none, as they are those of the mean ε", "lowest_plasmon_eV": 11.7, "interband_onset_eV": null, "reflectance_percent": {"450 nm": 56, "550 nm": 61, "633 nm": 55, "650 nm": 55}, "permittivity_at_633_nm": {"ε1": -0.24, "ε2": 21}, "dip_in_reflectance": {"wavelength_nm": 650, "reflectance_percent": 55}, "interband_ε2": {"0.5 eV": 15, "0.75 eV": 33, "1 eV": 39, "1.25 eV": 34, "1.5 eV": 27, "2 eV": 21, "3 eV": 7.7, "5 eV": 4.0}, "plasmonic_quality_−ε1/ε2_at_633_nm": 0.01, "colour_CIELAB": {"L*": 82, "a*": -5, "b*": 3, "C*": 6}, "sunlight_absorbed_by_an_opaque_piece_percent": 42, "daylight_through_a_10_nm_film_percent": 23, "width_of_hyperbolic_range_eV": 0.0, "absorption_of_a_small_sphere_in_water_um2_per_um3": {"400 to 700 nm": 22, "700 to 1350 nm": 4.9}, "mean_interband_ε2_from_800_to_2500_nm": 32}, "structure": {"cell": {"a": 5.061, "c": 14.74}, "sites": [["La", "4c", 0, 0.5, 0], ["La", "4e", 0, 0, 0.1839], ["Zn", "4e", 0, 0, 0.3808], ["O", "2a", 0, 0, 0]], "relaxed_in": "r²SCAN", "starting_structure": "a calculated one from the Alexandria database"}, "ground_state": {"method": "r²SCAN", "program": "dft", "energy_above_hull_meV_per_atom": 40, "magnetic_order": "none"}, "notes_on_the_results": {"notes": ["The mean ε₁ first rises through zero at 0.39 eV, but with an ε₂ of 22 that is too damped to count as a plasmon. The lowest zero that is sharp, or has little loss, is the plasmon at 11.70 eV. By axis, the lowest plasmons are: 4.96 eV (a zero at 0.43 eV is too damped) across c and none under 8 eV (a zero at 0.34 eV is too damped) along c.", "Up to 8 eV, the mean ε₂ of the transitions between bands has local peaks of 40 at 1.0 eV and 5.3 at 5.4 eV. It is already over 1 at 0.3 eV, the lowest energy that is looked at, so no onset is given. A clear window, in which it stays under 1 just above the plasmon, is looked for only where the plasmon lies under 5 eV.", "At 633 nm, by axis, ε is −1.0 + 19i across c and 1.3 + 25i along c. Depending on the polarisation, it reflects 54% across c and 56% along c, a contrast of 2 points.", "Between 0.5 and 5 eV, a small sphere of it in water absorbs with its most prominent peak at 4.76 eV, where its cross-section for each volume is 90 μm² per μm³ and ε is −1.4 + 3.8i for the polarisation that absorbs most. The sphere's plasmon needs ε₁ near −3.5 and a small ε₂.", "From 7.58 eV to 8 eV, the highest that is looked at, ε₁ is negative for one polarisation and positive for another, and that is the widest of several such stretches. But to count as hyperbolic it has to be larger in size than ε₂ in both, and no such range is 0.05 eV wide. Within that stretch it comes nearest at 7.80 eV, where ε is 0.53 + 2.1i across c and −2.1 + 3.5i along c."]}, "run_times": {"this_property": ["r²SCAN single point with independent-particle optics (7 atoms, 288 k-points, 101 empty bands): 23 min on 4 vCPUs (AMD EPYC)."]}}